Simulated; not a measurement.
{"formula": "Ba2NiIrIn4", "space_group": "Amm2", "property": "orbital make-up of the electronic states", "method": {"name": "r²SCAN, with Löwdin's projections of the states", "program": "our DFT code", "known_error": "In our tests on 61 crystals, our DFT code and VASP agreed within 0.05 eV on a centre and 1 point on a share nine times in ten, but another choice of orbitals often changes a share by 10 to 60% of itself, and typically moves a centre by 0.1 eV, or by 0.3 for an early metal's d and 0.7 for a metal's p."}, "notes": ["Our DFT code projects the states on free atoms' orbitals, made orthogonal by Löwdin's method, and our own script averages over energy, so counts and shares are approximate.", "A shell's centre is the mean energy of the middle 80% of its filled states, over all its element's atoms, and its marks are the means around their 10% and 90% points. Its count includes its share of the bonds, so a formally empty shell has one too.", "Energies are from the Fermi level, and states are counted down to −12 eV, or −17 for Ba 5p, In 5s and In 5p. A shell may have gaps between its marks, so its centre is a mean and needn't be a level. Weight in a distant band can pull a mark far out, and the centre too.", "Densities of states are of both spins, and are converged to about 5%, except beside narrow peaks and in dips. Those at the Fermi level are averaged over about 0.1 eV, so beside a steep edge they take in its tail.", "The rest of the states lies in shells that aren't named, such as most elements' outer s, or in no orbital, as between the atoms. Most metals' empty p shells aren't projected on, so their neighbours' counts and shares take in part of that weight.", "The empty d shell of Ba is projected on for the shares, and not for the counts.", "The d shell of Ba is wide enough to take in part of the neighbours' states, so its weight at the Fermi level can be too high.", "These states are calculated without spin–orbit coupling, which would split Ba 5p, In 5p and Ir 5d."], "values": {"filled_shells": {"Ba 5p": {"electrons_per_atom": 5.9, "centre_eV": -13.73, "lower_mark_eV": -14.1, "upper_mark_eV": -13.2}, "Ni 3d": {"electrons_per_atom": 9.0, "centre_eV": -1.42, "lower_mark_eV": -2.1, "upper_mark_eV": -0.8}, "Ir 5d": {"electrons_per_atom": 8.3, "centre_eV": -2.05, "lower_mark_eV": -3.5, "upper_mark_eV": -0.9}, "In 5s": {"electrons_per_atom": 1.3, "centre_eV": -5.56, "lower_mark_eV": -7.9, "upper_mark_eV": -1.9}, "In 5p": {"electrons_per_atom": 2.4, "centre_eV": -2.61, "lower_mark_eV": -7.4, "upper_mark_eV": -0.4}}, "states_at_the_fermi_level_per_eV_per_atom": 0.51, "mean_states_per_eV_per_atom_in_ranges_from_the_fermi_level": {"−1.5 to 0 eV": 0.96, "−0.3 to 0 eV": 0.53, "0 to 0.3 eV": 0.43, "0 to 1.5 eV": 0.45}, "shares_at_the_fermi_level_percent": {"In 5p": 43, "Ba 5d": 20, "Ir 5d": 14, "Ni 3d": 11, "In 5s": 5, "the rest": 7}, "states_at_the_fermi_level_per_eV_per_atom_of_its_element": {"Ba 5d": 0.4, "Ni 3d": 0.45, "Ir 5d": 0.59, "In 5s": 0.053, "In 5p": 0.44}}, "structure": {"cell": {"a": 7.938, "b": 4.471, "c": 11.756}, "sites": [["Ba", "2a", 0, 0, 0], ["Ba", "2b", 0.5, 0, 0.0937], ["Ni", "2a", 0, 0, 0.2659], ["Ir", "2b", 0.5, 0, 0.826], ["In", "4c", 0.1887, 0, 0.7152], ["In", "4c", 0.3019, 0, 0.3734]], "relaxed_in": "r²SCAN", "starting_structure": "a calculated one from the Open Quantum Materials Database"}, "ground_state": {"method": "r²SCAN", "program": "our DFT code", "energy_above_hull_meV_per_atom": 52, "magnetic_order": "none"}, "notes_on_the_results": {"notes": ["Within 1.5 eV of the Fermi level the density of states, per eV and atom and averaged over about 0.1 eV, is highest (2.43) at the lower end of that range. Within 1.5 eV of the Fermi level it is lowest (0.36) at +1.25 eV."]}, "run_times": {"this_property": ["Our DFT code, r²SCAN single point with density of states, 2 runs (8 atoms, 405 k-points, 2,304-point k-mesh for the density of states): 60 to 61 s each on 16 vCPUs (AMD EPYC).", "Of these, the runs added for the analysis of the shells (methods run: r²SCAN) used 16 vCPU-minutes.", "Of these, the runs added for the analysis of the Fermi level (methods run: r²SCAN) used 16 vCPU-minutes.", "A calculation may also rest on runs that weren't added for it."]}}